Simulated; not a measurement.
{"formula": "Zr5Fe4Zn", "space_group": "P4/mmm", "property": "optical response and colour of a metal", "method": {"name": "r²SCAN", "program": "dft", "known_error": "In our tests on 21 metals, its reflectance near 633 nm missed the measured one by 4 percentage points in the median, but by 19 to 28 in copper, TiN and AuAl₂, and in an earlier test by 38 in VN."}, "notes": ["The spectrum is that of independent particles, without local fields or spin–orbit coupling. The free electrons' damping isn't calculated, but taken as 0.1 eV. The transitions between bands are smeared by 0.1 eV, and their lifetimes, which would smooth peaks and dips, are left out.", "A reflectance is a flat surface's at normal incidence, and the colour is that of its mirror reflection in daylight. They and ε are means over polarisations. The film is free-standing and has that mean ε, and the sunlight is AM1.5G. The sphere is far smaller than the wavelength, and a value for a range is a mean over photon energy.", "These are the figures of the magnetic order that is given, and can change much with that order. The plasma energy and colour can be far off if the moments are false.", "The lowest plasmon is taken as the first energy at which ε₁ rises through zero with an ε₂ under 2, or under 5 if that zero is sharp. The strongest peak of energy loss can lie far higher. Over 8 eV ε₁ often grazes zero, so the plasmon can be many eV wide, and another zero could have counted. Its energy hasn't been tested against measurement.", "The remaining notes are on the crystal's structure and ground state.", "r²SCAN puts the magnetic metals Cr, Fe and Co too low in energy beside many of their compounds, so one that has been made can seem unstable, most of all where that element is among its competing phases.", "r²SCAN can give a metal moments that are too large, or that the real one lacks, and can choose the wrong order."], "values": {"unscreened_plasma_energy_of_free_electrons_eV": 3.03, "least_unscreened_plasma_energy_over_polarisations_eV": 1.91, "polarisation_of_plasmon_and_onset": "across c", "lowest_plasmon_eV": 15.67, "interband_onset_eV": null, "reflectance_percent": {"450 nm": 53, "550 nm": 52, "633 nm": 53, "650 nm": 54}, "permittivity_at_633_nm": {"ε1": 2.5, "ε2": 22}, "interband_ε2": {"0.5 eV": 66, "0.75 eV": 47, "1 eV": 45, "1.25 eV": 37, "1.5 eV": 28, "2 eV": 21, "3 eV": 19, "5 eV": 11}, "colour_CIELAB": {"L*": 77, "a*": 1, "b*": 0, "C*": 1}, "sunlight_absorbed_by_an_opaque_piece_percent": 42, "daylight_through_a_10_nm_film_percent": 21, "width_of_hyperbolic_range_eV": 0.0, "absorption_of_a_small_sphere_in_water_um2_per_um3": {"400 to 700 nm": 12, "700 to 1350 nm": 4.6}, "mean_interband_ε2_from_800_to_2500_nm": 42}, "structure": {"cell": {"a": 3.229, "c": 16.031}, "sites": [["Zr", "1a", 0, 0, 0], ["Zr", "2g", 0, 0, 0.1953], ["Zr", "2g", 0, 0, 0.3901], ["Fe", "2h", 0.5, 0.5, 0.0981], ["Fe", "2h", 0.5, 0.5, 0.296], ["Zn", "1d", 0.5, 0.5, 0.5]], "relaxed_in": "r²SCAN", "starting_structure": "a calculated one from the Alexandria database"}, "ground_state": {"method": "r²SCAN", "program": "dft", "energy_above_hull_meV_per_atom": 95, "magnetic_order": "antiferromagnetic"}, "notes_on_the_results": {"notes": ["The free electrons' plasma energy is 3.03 eV (3.4 across c and 1.9 along c). The plasmon is given for light polarised across c, where the crystal conducts best. That polarisation's ε₁ first rises through zero at 0.73 eV, but with an ε₂ of 47 that is too damped to count as a plasmon. The lowest zero that is sharp, or has little loss, is the plasmon at 15.67 eV.", "For light polarised across c, the ε₂ of the transitions between bands is already over 1 at 0.3 eV, the lowest energy that is looked at, so no onset is given. A clear window, in which it stays under 1 just above the plasmon, is looked for only where the plasmon lies under 5 eV.", "At 633 nm, depending on the polarisation, it reflects 55% across c and 51% along c, a contrast of 4 points.", "The absorption of a small sphere of it in water has no strong, clear peak between 0.5 and 5 eV, but rises to 48 μm² per μm³ by 5 eV. The sphere's plasmon needs ε₁ near −3.5 and a small ε₂.", "From 2.83 eV to 3.38 eV, ε₁ is negative for one polarisation and positive for another, and that is the widest of several such stretches. But to count as hyperbolic it has to be larger in size than ε₂ in both, and no such range is 0.05 eV wide. Within that stretch it comes nearest at 2.97 eV, where ε is 1.3 + 18i across c and −1.6 + 21i along c."]}, "run_times": {"this_property": ["r²SCAN single point with independent-particle optics (10 atoms, 484 k-points, 242-point k-mesh for the optics, 165 bands, k·p interpolation between the k-points, spin-polarised): 6.0 min on 4 vCPUs (AMD EPYC)."]}}